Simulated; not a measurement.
{"material": "amorphous SiO₂/largely crystalline HfO₂ with an oxide layer of 50% Li and 50% Sr", "family": "dipole layers between amorphous silica and largely crystalline hafnia", "design": {"dopant": "Sr", "codopant": "Li", "share": 50}, "added_cations_1e14_per_cm2": {"Li": 3.63, "Sr": 3.63}, "method": "Learned potentials made this structure. NEP89 quenched the two films, and PET-MAD relaxed them, and then, with every mass set to 25 u, melted the middle of the stack at 5000 K, held it at 3200 K for 4.5 ps, cooled it to 1400 K in 9 ps and then to 100 K, and relaxed it. r²SCAN at 500 eV (PAW, Γ point, dipole correction) then relaxed it for up to 12 steps, towards 0.12 eV/Å. Atoms tagged 0 stayed where the potentials put them, and those tagged 2 moved as one body. The undoped stacks' and crystalline oxides' values were calculated beforehand in the DFT code, with the same PAW files. A threshold shift is the vacuum step of a blank, which is the same stack with a layer of HfO₂, less this stack's.", "check_against_measurements": "This method missed its check: for six elements, differences between mean shifts were 0.32 V off, where 0.25 was allowed and predicting no change gives 0.44. That supports a large change's direction, and not its size. The other quantities are unchecked. No measured shift was compared for Li. Measured with Sr alone, in other stacks: the most negative of five caps of unknown dose (Kirsch et al., Applied Physics Letters, 2008), whose shifts were 0.25 to 0.6 V in size (Sivasubramani et al., VLSI Symposium 2007).", "limits": "There is no silicon channel, gate metal or fixed charge, and the layer was put at the interface by hand. The potentials have no explicit long-range electrostatics. PET-MAD's energies favour large dipoles more than r²SCAN's do, so it probably exaggerates differences between layers. The slab's free faces can set its gap. The melt's height is fixed by an assumed volume for each oxide, which the added thickness mostly repeats.", "note": "This is one small glass. Its step scatters from glass to glass by 0.6 to 1.2 V, depending on the layer, so only the mean of many is a prediction. A state's shares are as the DFT code divides it among the atoms, and another division would give other shares.", "zero_of_the_shifts": "The blank only adds HfO₂ to HfO₂, which should shift nothing, yet its vacuum step lies 0.26 ± 0.05 V from that of the stack with no layer, for an unknown cause. So the zero of these shifts is unsure by about that much, and those from the blank were mostly more negative than the measured ones.", "threshold_shift_of_all_cells_V": {"mean": -0.884, "standard_error": 0.082, "cells": 128, "mean_from_the_stack_with_no_layer": -0.619}, "r2SCAN": {"vacuum_step_hafnia_less_silica_eV": 0.081, "slab_gap_eV": 3.664, "highest_filled_state_shares": {"Si": 0.0, "O": 0.94, "Hf": 0.06, "Li": 0.0, "Sr": 0.0}, "lowest_empty_state_shares": {"Si": 0.0, "O": 0.47, "Hf": 0.53, "Li": 0.0, "Sr": 0.0}, "threshold_shift_V": -0.702, "largest_force_left_eV_per_angstrom": 0.104, "dopants": {"Li": {"effective_coordination_number": 3.11, "oxygen_bond_angstrom": 1.965, "share_of_its_oxygens_on_Si": 0.77, "share_of_its_oxygens_on_Hf": 0.69}, "Sr": {"effective_coordination_number": 6.22, "oxygen_bond_angstrom": 2.631, "share_of_its_oxygens_on_Si": 0.5, "share_of_its_oxygens_on_Hf": 0.71}}, "Si_O_Si_bridges": 41, "oxygens_on_one_Si": 14, "O_O_bonds": 0}, "structure_from_the_learned_potentials": {"cell_angstrom": [10.5, 10.5, 29.0], "elements": "Si O O Si Si O O O O Si O O O Si O Si O Si O O O O Si O Si Si Si Si O O Si O O O Si Si Si Si O O O O Si O O O Si O O O O O O O O Si O O O O O O O O O Si O Si O Si O Si O O O Hf O O Hf O Hf Hf Hf O O Hf Hf O Hf O O O Hf O Hf O O O O O Hf Hf O O Hf O Hf O O O O O O Hf Hf O O Hf O O O O O Hf O Hf O O O Hf O Hf O O O Hf Hf O O Hf O O O O Li O Sr Sr O Li Sr O O O Li Li Sr O", "tags": "01111010111010101101110001110011001101001000010100111111110111100010000121221121212121122221121111212221221111211112212212112222221221121211212111111111111111", "positions_angstrom": [[6.169, 8.598, 8.838], [9.257, 3.48, 12.875], [9.888, 3.063, 10.175], [9.812, 9.991, 11.298], [7.303, 5.813, 11.588], [3.147, 6.063, 7.079], [10.001, 5.37, 14.496], [7.966, 6.501, 6.335], [5.412, 8.288, 10.245], [9.105, 9.296, 14.31], [1.269, 1.304, 13.853], [3.481, 0.656, 8.498], [5.431, 0.048, 15.349], [1.668, 5.991, 7.769], [5.693, 6.025, 11.484], [1.436, 3.488, 6.47], [5.831, 8.087, 13.08], [2.926, 7.956, 13.461], [7.749, 8.847, 9.029], [2.44, 3.959, 14.444], [5.049, 1.431, 10.483], [10.087, 7.977, 14.642], [9.06, 3.06, 6.815], [9.16, 4.525, 7.46], [2.323, 1.757, 8.686], [9.449, 4.113, 11.311], [4.53, 1.365, 15.536], [8.638, 4.564, 13.974], [2.502, 4.258, 5.456], [5.231, 5.897, 5.679], [8.74, 7.803, 9.753], [7.914, 4.522, 10.855], [0.892, 1.212, 9.208], [1.892, 6.64, 9.249], [5.207, 7.62, 11.719], [1.864, 0.318, 12.746], [6.396, 6.218, 6.823], [0.54, 6.661, 14.57], [6.425, 4.864, 7.76], [9.197, 1.808, 7.849], [7.71, 5.663, 13.163], [5.918, 7.503, 7.678], [6.14, 3.351, 7.183], [2.119, 2.193, 7.134], [5.834, 2.175, 8.252], [2.882, 2.791, 9.847], [3.899, 4.96, 6.106], [7.787, 3.956, 15.16], [10.445, 3.09, 5.875], [4.702, 3.563, 6.434], [1.412, 6.385, 15.89], [3.005, 0.997, 11.86], [0.01, 5.254, 11.455], [5.009, 4.609, 14.237], [3.554, 7.568, 11.965], [3.758, 2.184, 11.124], [3.809, 3.508, 12.09], [9.143, 0.607, 10.318], [7.493, 2.953, 6.3], [4.289, 2.034, 14.062], [7.98, 7.149, 10.997], [10.003, 8.641, 10.346], [2.364, 9.479, 13.486], [9.209, 6.753, 8.666], [0.376, 6.528, 6.848], [5.028, 0.92, 8.917], [9.088, 9.642, 12.68], [9.854, 1.72, 9.331], [5.696, 10.062, 8.417], [9.309, 6.097, 7.218], [1.32, 4.409, 7.829], [3.894, 3.569, 13.779], [7.325, 10.088, 21.726], [6.32, 6.547, 15.735], [2.072, 2.353, 23.491], [5.576, 3.724, 22.016], [3.79, 7.805, 14.778], [0.538, 4.797, 17.938], [3.827, 6.308, 23.119], [2.217, 8.983, 19.833], [2.075, 3.723, 22.018], [8.473, 1.291, 19.816], [9.075, 8.974, 22.019], [6.91, 0.837, 18.823], [5.578, 5.162, 23.542], [7.066, 5.451, 19.516], [0.568, 9.737, 18.837], [7.324, 7.562, 21.534], [0.327, 6.309, 23.119], [0.322, 7.561, 21.534], [9.075, 7.604, 23.492], [5.368, 9.156, 19.9], [5.702, 8.516, 15.616], [5.577, 10.412, 23.541], [0.377, 6.123, 19.526], [4.318, 8.361, 17.342], [9.023, 9.703, 19.881], [9.295, 3.086, 19.765], [2.072, 7.602, 23.494], [0.758, 2.658, 16.496], [2.074, 8.973, 22.02], [7.327, 6.309, 23.118], [3.82, 7.561, 21.535], [1.193, 9.636, 16.979], [0.326, 1.06, 23.116], [0.325, 10.087, 21.728], [0.693, 2.722, 18.734], [2.511, 6.319, 19.162], [1.647, 1.014, 19.14], [4.024, 5.053, 17.038], [0.322, 2.311, 21.532], [7.15, 4.687, 17.724], [2.792, 3.206, 17.966], [3.731, 4.653, 19.187], [5.879, 4.584, 16.195], [9.075, 10.412, 23.542], [3.819, 2.311, 21.533], [2.059, 4.443, 16.515], [0.327, 4.838, 21.729], [2.076, 10.411, 23.543], [6.998, 9.223, 17.123], [5.573, 2.354, 23.487], [10.443, 7.739, 18.545], [3.881, 7.838, 19.193], [2.078, 5.161, 23.544], [3.826, 1.06, 23.117], [9.073, 2.354, 23.488], [3.826, 4.837, 21.728], [5.573, 7.604, 23.49], [9.076, 3.725, 22.016], [9.04, 5.617, 19.954], [7.326, 1.06, 23.115], [3.825, 10.087, 21.729], [9.769, 1.034, 18.23], [1.923, 3.913, 20.03], [5.575, 8.975, 22.018], [1.09, 0.788, 15.877], [7.321, 2.313, 21.532], [5.113, 6.244, 19.457], [7.156, 9.105, 19.021], [9.077, 5.162, 23.542], [5.477, 3.769, 19.896], [7.326, 4.84, 21.726], [9.712, 0.071, 15.126], [0.717, 3.132, 13.884], [5.414, 2.474, 16.369], [2.287, 5.414, 11.194], [8.638, 6.803, 16.739], [3.087, 0.993, 16.152], [2.64, 8.051, 16.383], [7.611, 1.026, 16.345], [7.67, 8.886, 14.808], [0.844, 10.341, 11.59], [1.616, 6.923, 13.353], [5.953, 6.265, 13.89], [1.317, 8.253, 9.826], [4.073, 1.143, 19.228], [7.448, 7.226, 18.726]]}, "structure_after_r2SCAN": {"cell_angstrom": [10.5, 10.5, 29.0], "elements": "Si O O Si Si O O O O Si O O O Si O Si O Si O O O O Si O Si Si Si Si O O Si O O O Si Si Si Si O O O O Si O O O Si O O O O O O O O Si O O O O O O O O O Si O Si O Si O Si O O O Hf O O Hf O Hf Hf Hf O O Hf Hf O Hf O O O Hf O Hf O O O O O Hf Hf O O Hf O Hf O O O O O O Hf Hf O O Hf O O O O O Hf O Hf O O O Hf O Hf O O O Hf Hf O O Hf O O O O Li O Sr Sr O Li Sr O O O Li Li Sr O", "tags": "01111010111010101101110001110011001101001000010100111111110111100010000121221121212121122221121111212221221111211112212212112222221221121211212111111111111111", "positions_angstrom": [[6.169, 8.598, 8.838], [9.27, 3.437, 12.786], [9.931, 3.08, 10.132], [9.778, 9.976, 11.285], [7.293, 5.76, 11.532], [3.147, 6.063, 7.079], [9.976, 5.304, 14.433], [7.966, 6.501, 6.335], [5.413, 8.27, 10.232], [9.102, 9.194, 14.257], [1.278, 1.199, 13.831], [3.481, 0.656, 8.498], [5.441, -0.076, 15.197], [1.668, 5.991, 7.769], [5.687, 5.965, 11.4], [1.436, 3.488, 6.47], [5.817, 7.982, 13.054], [2.925, 7.859, 13.395], [7.749, 8.847, 9.029], [2.423, 3.878, 14.404], [5.056, 1.423, 10.48], [10.145, 7.918, 14.508], [9.06, 3.06, 6.815], [9.16, 4.525, 7.46], [2.323, 1.757, 8.686], [9.445, 4.119, 11.254], [4.529, 1.223, 15.438], [8.625, 4.482, 13.905], [2.502, 4.258, 5.456], [5.231, 5.897, 5.679], [8.728, 7.79, 9.754], [7.907, 4.487, 10.773], [0.892, 1.212, 9.208], [1.892, 6.64, 9.249], [5.202, 7.549, 11.679], [1.87, 0.245, 12.7], [6.396, 6.218, 6.823], [0.543, 6.572, 14.489], [6.425, 4.864, 7.76], [9.197, 1.808, 7.849], [7.686, 5.574, 13.102], [5.918, 7.503, 7.678], [6.14, 3.351, 7.183], [2.119, 2.193, 7.134], [5.834, 2.175, 8.252], [2.898, 2.803, 9.818], [3.899, 4.96, 6.106], [7.788, 3.832, 15.075], [10.445, 3.09, 5.875], [4.702, 3.563, 6.434], [1.389, 6.296, 15.822], [2.954, 0.962, 11.767], [-0.037, 5.298, 11.39], [5.014, 4.491, 14.188], [3.555, 7.48, 11.902], [3.75, 2.158, 11.101], [3.784, 3.469, 12.066], [9.134, 0.62, 10.318], [7.493, 2.953, 6.3], [4.241, 1.93, 13.988], [7.963, 7.118, 10.981], [9.983, 8.637, 10.33], [2.405, 9.394, 13.382], [9.209, 6.753, 8.666], [0.376, 6.528, 6.848], [5.028, 0.92, 8.917], [9.021, 9.617, 12.643], [9.854, 1.72, 9.331], [5.696, 10.062, 8.417], [9.309, 6.097, 7.218], [1.32, 4.409, 7.829], [3.87, 3.479, 13.749], [7.31, 9.918, 21.625], [6.308, 6.421, 15.667], [2.057, 2.182, 23.391], [5.561, 3.554, 21.916], [3.771, 7.691, 14.717], [0.506, 4.66, 17.868], [3.812, 6.137, 23.018], [2.196, 8.836, 19.733], [2.06, 3.552, 21.918], [8.454, 1.144, 19.736], [9.06, 8.804, 21.918], [6.892, 0.716, 18.758], [5.563, 4.992, 23.442], [7.058, 5.31, 19.426], [0.542, 9.584, 18.753], [7.309, 7.392, 21.434], [0.312, 6.139, 23.018], [0.308, 7.391, 21.434], [9.06, 7.433, 23.391], [5.355, 8.993, 19.805], [5.69, 8.391, 15.552], [5.562, 10.242, 23.441], [0.364, 5.99, 19.466], [4.302, 8.241, 17.261], [9.008, 9.551, 19.773], [9.262, 2.949, 19.68], [2.057, 7.432, 23.393], [0.749, 2.553, 16.387], [2.06, 8.803, 21.92], [7.312, 6.138, 23.017], [3.805, 7.391, 21.435], [1.168, 9.474, 16.893], [0.31, 0.889, 23.016], [0.31, 9.916, 21.628], [0.657, 2.592, 18.64], [2.5, 6.156, 19.054], [1.625, 0.872, 18.988], [4.033, 4.916, 16.971], [0.306, 2.14, 21.432], [7.164, 4.538, 17.64], [2.77, 3.076, 17.874], [3.726, 4.496, 19.126], [5.868, 4.47, 16.139], [9.06, 10.242, 23.442], [3.804, 2.14, 21.432], [2.043, 4.348, 16.472], [0.312, 4.668, 21.628], [2.061, 10.241, 23.442], [6.944, 9.148, 17.047], [5.558, 2.184, 23.387], [10.436, 7.584, 18.451], [3.864, 7.679, 19.104], [2.063, 4.99, 23.443], [3.811, 0.89, 23.016], [9.058, 2.184, 23.387], [3.811, 4.667, 21.628], [5.558, 7.433, 23.39], [9.061, 3.554, 21.916], [9.023, 5.509, 19.862], [7.311, 0.89, 23.014], [3.81, 9.916, 21.628], [9.746, 0.904, 18.126], [1.906, 3.747, 19.937], [5.56, 8.804, 21.917], [1.091, 0.659, 15.843], [7.306, 2.143, 21.431], [5.105, 6.105, 19.376], [7.138, 8.956, 18.926], [9.062, 4.992, 23.442], [5.478, 3.622, 19.796], [7.311, 4.669, 21.626], [9.698, -0.031, 15.078], [0.688, 3.002, 13.967], [5.403, 2.333, 16.278], [2.256, 5.344, 11.161], [8.67, 6.657, 16.661], [3.098, 0.822, 16.078], [2.601, 7.942, 16.321], [7.611, 0.939, 16.288], [7.705, 8.693, 14.776], [0.816, 10.285, 11.573], [1.634, 6.808, 13.278], [5.916, 6.145, 13.838], [1.33, 8.252, 9.906], [4.055, 0.976, 19.088], [7.421, 7.087, 18.606]]}, "run_times": ["melt and quench of 2 cells with the learned potential PET-MAD, 64 runs (158 atoms): 2,682 to 5,552 s each on 4 vCPUs (AMD EPYC, Intel Xeon).", "r²SCAN relaxation, 128 runs (158 atoms): 75 to 1,528 s each on 16 vCPUs (AMD EPYC, Intel Xeon).", "HSE06 single point, 4 runs (158 atoms): 374 to 922 s each on 16 vCPUs (AMD EPYC, Intel Xeon)."]}